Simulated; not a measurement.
{"series": "Selective deposition: a layer of each inhibitor on TiN(111), with a full layer of O in the places of the next N, and H on one O in three", "what_changes": "the inhibitor", "about": "These values are gathered from the members' own records, and the series may have further members that aren't given here. A pair of members is compared in the methods that have both. The methods disagree on it if two put it in opposite orders, each by more than any stated margin, and it's otherwise too close to tell if one is within that margin. Signs are counted likewise. A percentage is null where the mean size is within the margin. Agreement between methods doesn't show that they're right.", "quantities": [{"quantity": "the energy of adding the first molecule, in eV", "methods_and_checks": ["Plane-wave PAW DFT on slabs in the DFT code, with no zero-point terms. Learned potentials proposed the packings, r²SCAN+rVV10 relaxed them, and any other method is a single point on those. Each energy is that of its own equation, and the full layer is by our own criterion. A lower packing may exist. This method's transition states missed our check against measurements: r²SCAN+rVV10 put 18 of 19, mostly of small molecules on silicon and metals, lower against the gas than experiments do, and was off by 0.38 eV on average (76% of their mean size, or 3.7 decades in a rate at 250 °C), and rev-vdW-DF2 by 0.30 eV (59%). A second check judged r²SCAN+rVV10's mean errors by pass marks that we fixed beforehand. Its measurements are mostly of small molecules, and its desorptions mostly of weakly bound ones, near 200 K. The 55 free-energy barriers to desorption from metals were 22% off, mostly too high, which passes, but is no better than guessing one value for all (rev-vdW-DF2 was 30% off, mostly too low, and misses). Without Au and Ag r²SCAN+rVV10's error is 32%, which would miss. The 31 on bare oxides and graphite were 18% off, which passes (rev-vdW-DF2 was 29% off, and misses). The 20 prefactors of desorption were 1.5 decades off, mostly too high, which only just passes, but is no better than guessing one value for all. The 16 free-energy barriers to a first reaction on metals were 26% off, mostly too low, which misses (rev-vdW-DF2 was 26% off, mostly too low, and misses). The 14 free-energy barriers to a layer's decomposition on metals were 51% off, mostly too high, which misses, and is no better than guessing one value for all (rev-vdW-DF2 was 50% off, and misses). The worst was four times too high, in a perfect layer that left its fragments no free site, and 3 more layers gave no value. The 10 chances that a precursor reacts at a collision were 4.2 decades off, too high in 8, which misses, and is no better than guessing one value for all (rev-vdW-DF2 was 4.0 decades off, too high in 8, and misses). About half of those references are our estimates from the dose that saturates a face, whereas the calculation is for its best site. The 12 chances that H₂ or CH₄ reacts at a collision with a metal were 1.6 decades off, too high in 12, which passes (rev-vdW-DF2 was 1.0 decades off, too high in 10, and passes). The 43 full layers' densities were 27% off, which misses. On metals the outcome was right for 42 of 43 molecules that react on heating, and 18 of 27 that leave whole, which misses. Another 5 of its slowest cases hadn't ended. No rate was checked for a precursor of Mo, Ru or Hf, on a native oxide, or for any precursor on a layer. The agreement is also counted without RPBE, for lack of a dispersion term. These are calculated steps on ideal slabs, and no forecast of whether or where a film grows, even where the methods agree. A rule that we built on such steps called 22 of 50 published cases of selective deposition rightly (44%), where always saying “no selectivity” gets 25. Our oxidised TiN ends in a closed, ordered layer, in which each O is bonded to three Ti, with no terminal OH or open Ti. In r²SCAN+rVV10 at 250 °C, eight inhibitors reacted 3 to 26 decades more slowly on it than on our amorphous TiO₂, so a real, disordered oxide on TiN may be far more reactive."], "members": [{"member": "BuPO₃H₂ [butylphosphonic acid]", "note": "BuPO₃H₂ → BuPO₃H₂*, up to 4.9 per nm².", "r²SCAN+rVV10": -1.58, "rev-vdW-DF2": -1.44, "optB88-vdW": -1.64, "RPBE": -0.2}, {"member": "Si(nPr)(OMe)₃ [trimethoxy(propyl)silane]", "note": "Si(nPr)(OMe)₃ + H* → SiC₅H₁₃O₂* + CH₄O, up to 1.8 per nm².", "r²SCAN+rVV10": -0.8, "rev-vdW-DF2": -0.71, "optB88-vdW": -0.93, "RPBE": 0.45}, {"member": "SiMe₂(NMe₂)₂ [bis(dimethylamino)dimethylsilane]", "note": "SiMe₂(NMe₂)₂ + H* → SiC₄H₁₂N* + C₂H₇N, up to 1.8 per nm². Its own record lists a doubt.", "r²SCAN+rVV10": -1.94, "rev-vdW-DF2": -1.75, "optB88-vdW": -2.06, "RPBE": -0.98}, {"member": "hexyne [3-hexyne]", "note": "hexyne + H* → C₆H₁₁*, up to 3.1 per nm².", "r²SCAN+rVV10": -1.43, "rev-vdW-DF2": -1.33, "optB88-vdW": -1.47, "RPBE": -0.21}], "agreement": {"margin": 0.03, "all methods but RPBE": {"on_each_member's_sign": {"agree": 4, "disagree": 0}, "on_each_pair's_order": {"agree": 6, "disagree": 0}}, "all methods": {"on_each_member's_sign": {"agree": 3, "disagree": 1}, "on_each_pair's_order": {"agree": 5, "disagree": 0, "too_close_to_tell": 1}}, "rev-vdW-DF2 against r²SCAN+rVV10": {"on_each_member's_sign": {"agree": 4, "disagree": 0}, "on_each_pair's_order": {"agree": 6, "disagree": 0}, "mean_difference": 0.13, "mean_absolute_difference_as_percent_of_the_mean_size": 9.0, "mean_absolute_difference_in_changes_between_members_as_percent_of_their_mean_size": 9.5}, "optB88-vdW against r²SCAN+rVV10": {"on_each_member's_sign": {"agree": 4, "disagree": 0}, "on_each_pair's_order": {"agree": 6, "disagree": 0}, "mean_difference": -0.0875, "mean_absolute_difference_as_percent_of_the_mean_size": 6.1, "mean_absolute_difference_in_changes_between_members_as_percent_of_their_mean_size": 9.2}, "RPBE against r²SCAN+rVV10": {"on_each_member's_sign": {"agree": 3, "disagree": 1}, "on_each_pair's_order": {"agree": 5, "disagree": 0, "too_close_to_tell": 1}, "mean_difference": 1.2, "mean_absolute_difference_as_percent_of_the_mean_size": 83.7, "mean_absolute_difference_in_changes_between_members_as_percent_of_their_mean_size": 36.1}}}, {"quantity": "the mean energy of adding a molecule, up to the full layer, in eV", "methods_and_checks": ["Plane-wave PAW DFT on slabs in the DFT code, with no zero-point terms. Learned potentials proposed the packings, r²SCAN+rVV10 relaxed them, and any other method is a single point on those. Each energy is that of its own equation, and the full layer is by our own criterion. A lower packing may exist. This method's transition states missed our check against measurements: r²SCAN+rVV10 put 18 of 19, mostly of small molecules on silicon and metals, lower against the gas than experiments do, and was off by 0.38 eV on average (76% of their mean size, or 3.7 decades in a rate at 250 °C), and rev-vdW-DF2 by 0.30 eV (59%). A second check judged r²SCAN+rVV10's mean errors by pass marks that we fixed beforehand. Its measurements are mostly of small molecules, and its desorptions mostly of weakly bound ones, near 200 K. The 55 free-energy barriers to desorption from metals were 22% off, mostly too high, which passes, but is no better than guessing one value for all (rev-vdW-DF2 was 30% off, mostly too low, and misses). Without Au and Ag r²SCAN+rVV10's error is 32%, which would miss. The 31 on bare oxides and graphite were 18% off, which passes (rev-vdW-DF2 was 29% off, and misses). The 20 prefactors of desorption were 1.5 decades off, mostly too high, which only just passes, but is no better than guessing one value for all. The 16 free-energy barriers to a first reaction on metals were 26% off, mostly too low, which misses (rev-vdW-DF2 was 26% off, mostly too low, and misses). The 14 free-energy barriers to a layer's decomposition on metals were 51% off, mostly too high, which misses, and is no better than guessing one value for all (rev-vdW-DF2 was 50% off, and misses). The worst was four times too high, in a perfect layer that left its fragments no free site, and 3 more layers gave no value. The 10 chances that a precursor reacts at a collision were 4.2 decades off, too high in 8, which misses, and is no better than guessing one value for all (rev-vdW-DF2 was 4.0 decades off, too high in 8, and misses). About half of those references are our estimates from the dose that saturates a face, whereas the calculation is for its best site. The 12 chances that H₂ or CH₄ reacts at a collision with a metal were 1.6 decades off, too high in 12, which passes (rev-vdW-DF2 was 1.0 decades off, too high in 10, and passes). The 43 full layers' densities were 27% off, which misses. On metals the outcome was right for 42 of 43 molecules that react on heating, and 18 of 27 that leave whole, which misses. Another 5 of its slowest cases hadn't ended. No rate was checked for a precursor of Mo, Ru or Hf, on a native oxide, or for any precursor on a layer. The agreement is also counted without RPBE, for lack of a dispersion term. These are calculated steps on ideal slabs, and no forecast of whether or where a film grows, even where the methods agree. A rule that we built on such steps called 22 of 50 published cases of selective deposition rightly (44%), where always saying “no selectivity” gets 25. Our oxidised TiN ends in a closed, ordered layer, in which each O is bonded to three Ti, with no terminal OH or open Ti. In r²SCAN+rVV10 at 250 °C, eight inhibitors reacted 3 to 26 decades more slowly on it than on our amorphous TiO₂, so a real, disordered oxide on TiN may be far more reactive."], "members": [{"member": "BuPO₃H₂ [butylphosphonic acid]", "note": "BuPO₃H₂ → BuPO₃H₂*, up to 4.9 per nm².", "r²SCAN+rVV10": -1.81, "rev-vdW-DF2": -1.67, "optB88-vdW": -1.94, "RPBE": -0.14}, {"member": "Si(nPr)(OMe)₃ [trimethoxy(propyl)silane]", "note": "Si(nPr)(OMe)₃ + H* → SiC₅H₁₃O₂* + CH₄O, up to 1.8 per nm².", "r²SCAN+rVV10": -0.84, "rev-vdW-DF2": -0.74, "optB88-vdW": -1.0, "RPBE": 0.57}, {"member": "SiMe₂(NMe₂)₂ [bis(dimethylamino)dimethylsilane]", "note": "SiMe₂(NMe₂)₂ + H* → SiC₄H₁₂N* + C₂H₇N, up to 1.8 per nm². Its own record lists a doubt.", "r²SCAN+rVV10": -1.24, "rev-vdW-DF2": -1.14, "optB88-vdW": -1.35, "RPBE": -0.02}, {"member": "hexyne [3-hexyne]", "note": "hexyne + H* → C₆H₁₁*, up to 3.1 per nm².", "r²SCAN+rVV10": -1.49, "rev-vdW-DF2": -1.38, "optB88-vdW": -1.57, "RPBE": 0.13}], "agreement": {"margin": 0.03, "all methods but RPBE": {"on_each_member's_sign": {"agree": 4, "disagree": 0}, "on_each_pair's_order": {"agree": 6, "disagree": 0}}, "all methods": {"on_each_member's_sign": {"agree": 1, "disagree": 2, "too_close_to_tell": 1}, "on_each_pair's_order": {"agree": 5, "disagree": 1}}, "rev-vdW-DF2 against r²SCAN+rVV10": {"on_each_member's_sign": {"agree": 4, "disagree": 0}, "on_each_pair's_order": {"agree": 6, "disagree": 0}, "mean_difference": 0.113, "mean_absolute_difference_as_percent_of_the_mean_size": 8.4, "mean_absolute_difference_in_changes_between_members_as_percent_of_their_mean_size": 4.1}, "optB88-vdW against r²SCAN+rVV10": {"on_each_member's_sign": {"agree": 4, "disagree": 0}, "on_each_pair's_order": {"agree": 6, "disagree": 0}, "mean_difference": -0.12, "mean_absolute_difference_as_percent_of_the_mean_size": 8.9, "mean_absolute_difference_in_changes_between_members_as_percent_of_their_mean_size": 8.2}, "RPBE against r²SCAN+rVV10": {"on_each_member's_sign": {"agree": 1, "disagree": 2, "too_close_to_tell": 1}, "on_each_pair's_order": {"agree": 5, "disagree": 1}, "mean_difference": 1.48, "mean_absolute_difference_as_percent_of_the_mean_size": 110.0, "mean_absolute_difference_in_changes_between_members_as_percent_of_their_mean_size": 49.4}}}]}